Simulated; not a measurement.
{"material": "amorphous SiO₂/largely crystalline HfO₂ with an oxide layer of 50% Mg and 50% Sr", "family": "dipole layers between amorphous silica and largely crystalline hafnia", "design": {"dopant": "Mg", "codopant": "Sr", "share": 50}, "added_cations_1e14_per_cm2": {"Mg": 3.63, "Sr": 3.63}, "method": "Learned potentials made this structure. NEP89 quenched the two films, and PET-MAD relaxed them, and then, with every mass set to 25 u, melted the middle of the stack at 5000 K, held it at 3200 K for 4.5 ps, cooled it to 1400 K in 9 ps and then to 100 K, and relaxed it. r²SCAN at 500 eV (PAW, Γ point, dipole correction) then relaxed it for up to 12 steps, towards 0.12 eV/Å. Atoms tagged 0 stayed where the potentials put them, and those tagged 2 moved as one body. The undoped stacks' and crystalline oxides' values were calculated beforehand in the DFT code, with the same PAW files. A threshold shift is the vacuum step of a blank, which is the same stack with a layer of HfO₂, less this stack's.", "check_against_measurements": "This method missed its check: for six elements, differences between mean shifts were 0.32 V off, where 0.25 was allowed and predicting no change gives 0.44. That supports a large change's direction, and not its size. The other quantities are unchecked. Measured with Sr alone, in other stacks: the most negative of five caps of unknown dose (Kirsch et al., Applied Physics Letters, 2008), whose shifts were 0.25 to 0.6 V in size (Sivasubramani et al., VLSI Symposium 2007).", "limits": "There is no silicon channel, gate metal or fixed charge, and the layer was put at the interface by hand. The potentials have no explicit long-range electrostatics. PET-MAD's energies favour large dipoles more than r²SCAN's do, so it probably exaggerates differences between layers. The slab's free faces can set its gap. The melt's height is fixed by an assumed volume for each oxide, which the added thickness mostly repeats.", "note": "This is one small glass. Its step scatters from glass to glass by 0.6 to 1.2 V, depending on the layer, so only the mean of many is a prediction. A state's shares are as the DFT code divides it among the atoms, and another division would give other shares.", "zero_of_the_shifts": "The blank only adds HfO₂ to HfO₂, which should shift nothing, yet its vacuum step lies 0.26 ± 0.05 V from that of the stack with no layer, for an unknown cause. So the zero of these shifts is unsure by about that much, and those from the blank were mostly more negative than the measured ones.", "threshold_shift_of_all_cells_V": {"mean": -0.717, "standard_error": 0.08, "cells": 128, "mean_from_the_stack_with_no_layer": -0.452}, "r2SCAN": {"vacuum_step_hafnia_less_silica_eV": -0.707, "slab_gap_eV": 4.183, "highest_filled_state_shares": {"O": 0.95, "Si": 0.03, "Hf": 0.02, "Mg": 0.0, "Sr": 0.0}, "lowest_empty_state_shares": {"O": 0.4, "Si": 0.0, "Hf": 0.59, "Mg": 0.0, "Sr": 0.0}, "threshold_shift_V": -0.715, "largest_force_left_eV_per_angstrom": 0.1, "dopants": {"Mg": {"effective_coordination_number": 4.25, "oxygen_bond_angstrom": 2.004, "share_of_its_oxygens_on_Si": 0.5, "share_of_its_oxygens_on_Hf": 0.5}, "Sr": {"effective_coordination_number": 5.58, "oxygen_bond_angstrom": 2.571, "share_of_its_oxygens_on_Si": 0.62, "share_of_its_oxygens_on_Hf": 0.48}}, "Si_O_Si_bridges": 41, "oxygens_on_one_Si": 14, "O_O_bonds": 0}, "structure_from_the_learned_potentials": {"cell_angstrom": [10.5, 10.5, 29.0], "elements": "O O Si O O O O O O Si Si O Si Si Si O O O Si O O O Si O O O Si Si O O Si O O O Si O Si O O Si O O O O O Si O Si O Si Si O O Si Si Si O O O O O Si O O O O Si Si O O O O Hf Hf O Hf O O Hf O Hf O O Hf Hf O Hf O Hf O O O O O O Hf O O O O O Hf O Hf O O Hf Hf O O Hf O O O O O O O O O Hf O O O O Hf O O Hf Hf Hf O O Hf O Hf Hf O O O O O Hf O Mg O O Sr O O O Sr O Mg Mg Sr O O Mg Sr", "tags": "1000010001111101010001000001111010010001110111011001110010010001001010101112121211112221212222111111221111212121222121221211221211112222222211221111111111111111", "positions_angstrom": [[5.327, 3.925, 10.392], [2.27, 1.735, 8.621], [4.449, 5.534, 6.423], [8.019, 7.15, 5.43], [8.524, 3.012, 6.655], [0.913, 4.212, 10.519], [5.318, 6.712, 5.682], [0.569, 9.319, 8.87], [6.514, 10.289, 7.921], [2.844, 0.802, 9.839], [6.118, 0.918, 13.473], [6.036, 8.996, 10.12], [3.417, 6.777, 11.804], [0.572, 1.258, 12.059], [6.81, 8.898, 8.738], [3.328, 8.284, 12.317], [5.598, 1.404, 6.058], [8.376, 9.055, 9.375], [6.651, 0.181, 6.322], [6.735, 7.722, 7.628], [9.37, 0.597, 8.074], [5.827, 1.921, 14.648], [8.494, 4.187, 7.768], [1.124, 5.967, 8.546], [9.398, 8.479, 7.121], [2.342, 7.92, 7.399], [1.857, 1.486, 7.033], [9.987, 3.447, 10.336], [4.202, 1.455, 10.439], [0.529, 7.81, 15.946], [9.583, 7.12, 15.707], [7.057, 4.287, 8.468], [5.75, 5.148, 13.429], [2.818, 5.676, 6.329], [5.484, 4.293, 8.812], [10.167, 0.025, 12.539], [4.62, 2.615, 6.555], [8.17, 0.663, 5.886], [8.886, 5.684, 7.351], [6.17, 6.47, 12.528], [10.078, 1.92, 10.847], [7.677, 6.341, 11.952], [1.88, 10.378, 6.801], [6.23, 1.787, 11.966], [3.159, 5.678, 12.966], [0.997, 5.804, 10.14], [4.791, 5.529, 8.018], [4.202, 4.567, 13.517], [4.093, 3.216, 12.537], [1.972, 9.331, 8.034], [1.638, 6.504, 7.079], [8.734, 4.158, 11.068], [0.852, 2.368, 13.201], [9.101, 5.583, 11.794], [9.27, 1.555, 6.751], [6.573, 7.714, 6.008], [10.106, 6.417, 10.756], [0.367, 1.914, 6.474], [4.869, 4.063, 5.823], [8.81, 8.042, 14.609], [4.868, 2.918, 8.157], [9.285, 6.987, 6.469], [3.149, 9.836, 9.026], [2.356, 6.487, 10.641], [9.59, 3.572, 8.796], [6.321, 9.27, 5.536], [4.963, 2.607, 11.297], [9.541, 9.507, 8.377], [1.861, 0.758, 11.136], [3.066, 2.214, 6.236], [5.972, 7.849, 13.315], [0.346, 6.641, 6.078], [5.036, 5.098, 19.354], [8.66, 3.591, 19.393], [9.87, 8.718, 19.139], [3.195, 0.717, 22.032], [6.757, 6.03, 19.933], [8.445, 9.809, 21.554], [5.368, 9.348, 19.449], [6.694, 7.404, 23.567], [10.211, 1.94, 16.998], [2.36, 10.058, 14.93], [0.01, 3.328, 18.724], [1.185, 9.598, 16.343], [10.195, 5.965, 22.044], [3.191, 4.591, 23.517], [8.448, 3.3, 23.14], [4.685, 7.613, 18.791], [4.946, 8.552, 23.138], [6.679, 0.489, 20.012], [1.446, 7.081, 21.751], [4.944, 1.836, 21.747], [4.946, 7.083, 21.749], [3.193, 9.841, 23.5], [10.067, 5.764, 19.862], [8.508, 10.291, 19.419], [7.483, 0.055, 13.519], [1.151, 0.613, 17.801], [5.002, 6.566, 11.335], [4.851, 10.389, 13.266], [10.194, 7.403, 23.566], [3.195, 5.964, 22.044], [5.068, 0.004, 17.969], [1.503, 4.702, 19.317], [4.08, 2.323, 16.865], [10.262, 0.618, 20.02], [6.694, 5.967, 22.041], [4.345, 1.843, 18.678], [10.199, 2.15, 23.56], [2.124, 8.662, 18.042], [8.445, 8.555, 23.138], [5.83, 3.238, 19.018], [8.45, 4.559, 21.561], [1.449, 1.835, 21.742], [1.441, 9.807, 21.553], [8.132, 4.865, 18.145], [6.697, 9.847, 23.51], [4.086, 7.841, 15.782], [4.95, 9.808, 21.554], [10.2, 4.593, 23.518], [1.347, 9.924, 19.424], [3.195, 2.147, 23.567], [8.536, 7.286, 17.002], [4.609, 5.308, 17.433], [4.941, 4.557, 21.561], [4.944, 3.3, 23.142], [8.549, 1.695, 18.32], [6.696, 4.594, 23.512], [3.368, 7.069, 17.414], [10.415, 3.899, 14.614], [8.528, 6.915, 18.945], [3.172, 5.812, 19.971], [8.444, 7.084, 21.749], [10.197, 0.716, 22.034], [6.695, 2.153, 23.563], [1.445, 8.551, 23.138], [6.695, 0.718, 22.035], [3.198, 7.401, 23.57], [10.194, 9.845, 23.509], [8.446, 1.835, 21.747], [7.262, 8.643, 19.045], [3.178, 0.38, 19.881], [1.448, 3.3, 23.14], [1.445, 4.556, 21.558], [3.653, 8.868, 14.153], [2.951, 3.337, 19.054], [1.185, 3.066, 16.021], [6.571, 8.421, 15.625], [9.069, 2.851, 15.554], [1.94, 5.553, 17.574], [3.774, 4.162, 14.968], [6.352, 3.527, 16.293], [10.015, 0.178, 15.867], [2.967, 3.975, 16.762], [5.123, 8.985, 11.812], [8.136, 0.315, 11.162], [9.874, 5.541, 15.587], [9.915, 5.136, 13.073], [9.25, 9.938, 14.158], [3.23, 1.743, 14.592]]}, "structure_after_r2SCAN": {"cell_angstrom": [10.5, 10.5, 29.0], "elements": "O O Si O O O O O O Si Si O Si Si Si O O O Si O O O Si O O O Si Si O O Si O O O Si O Si O O Si O O O O O Si O Si O Si Si O O Si Si Si O O O O O Si O O O O Si Si O O O O Hf Hf O Hf O O Hf O Hf O O Hf Hf O Hf O Hf O O O O O O Hf O O O O O Hf O Hf O O Hf Hf O O Hf O O O O O O O O O Hf O O O O Hf O O Hf Hf Hf O O Hf O Hf Hf O O O O O Hf O Mg O O Sr O O O Sr O Mg Mg Sr O O Mg Sr", "tags": "1000010001111101010001000001111010010001110111011001110010010001001010101112121211112221212222111111221111212121222121221211221211112222222211221111111111111111", "positions_angstrom": [[5.344, 3.921, 10.385], [2.27, 1.735, 8.621], [4.449, 5.534, 6.423], [8.019, 7.15, 5.43], [8.524, 3.012, 6.655], [0.949, 4.227, 10.501], [5.318, 6.712, 5.682], [0.569, 9.319, 8.87], [6.514, 10.289, 7.921], [2.869, 0.801, 9.828], [6.19, 0.933, 13.444], [6.036, 8.996, 10.113], [3.482, 6.784, 11.761], [0.627, 1.274, 12.046], [6.81, 8.898, 8.738], [3.386, 8.29, 12.273], [5.598, 1.404, 6.058], [8.376, 9.056, 9.37], [6.651, 0.181, 6.322], [6.735, 7.722, 7.628], [9.37, 0.597, 8.074], [5.933, 1.973, 14.587], [8.494, 4.187, 7.768], [1.124, 5.967, 8.546], [9.398, 8.479, 7.121], [2.342, 7.92, 7.399], [1.857, 1.486, 7.033], [10.022, 3.466, 10.33], [4.235, 1.45, 10.407], [0.608, 7.814, 15.834], [9.654, 7.132, 15.634], [7.057, 4.287, 8.468], [5.813, 5.136, 13.361], [2.818, 5.676, 6.329], [5.484, 4.293, 8.812], [10.224, 0.033, 12.506], [4.62, 2.615, 6.555], [8.17, 0.663, 5.886], [8.886, 5.684, 7.351], [6.221, 6.479, 12.493], [10.131, 1.942, 10.841], [7.735, 6.366, 11.938], [1.88, 10.378, 6.801], [6.275, 1.774, 11.916], [3.229, 5.675, 12.911], [1.036, 5.821, 10.142], [4.791, 5.529, 8.018], [4.268, 4.562, 13.471], [4.132, 3.199, 12.513], [1.972, 9.331, 8.034], [1.638, 6.504, 7.079], [8.774, 4.184, 11.06], [0.926, 2.383, 13.175], [9.154, 5.604, 11.788], [9.27, 1.555, 6.751], [6.573, 7.714, 6.008], [10.152, 6.448, 10.75], [0.367, 1.914, 6.474], [4.869, 4.063, 5.823], [8.862, 8.039, 14.538], [4.868, 2.918, 8.157], [9.285, 6.987, 6.469], [3.149, 9.836, 9.026], [2.408, 6.498, 10.606], [9.59, 3.572, 8.796], [6.321, 9.27, 5.536], [4.996, 2.592, 11.275], [9.541, 9.507, 8.377], [1.903, 0.762, 11.127], [3.066, 2.214, 6.236], [6.008, 7.845, 13.297], [0.346, 6.641, 6.078], [5.233, 5.12, 19.276], [8.837, 3.599, 19.328], [10.067, 8.748, 19.042], [3.407, 0.752, 21.939], [6.96, 6.051, 19.846], [8.657, 9.844, 21.46], [5.562, 9.39, 19.364], [6.906, 7.439, 23.474], [10.377, 1.953, 16.958], [2.422, 10.063, 14.865], [0.198, 3.348, 18.666], [1.283, 9.577, 16.289], [10.406, 6.0, 21.95], [3.403, 4.626, 23.424], [8.66, 3.335, 23.047], [4.912, 7.661, 18.674], [5.158, 8.587, 23.044], [6.878, 0.53, 19.92], [1.658, 7.116, 21.658], [5.155, 1.871, 21.654], [5.157, 7.118, 21.656], [3.405, 9.876, 23.407], [10.289, 5.816, 19.784], [8.706, 10.312, 19.336], [7.553, 0.067, 13.478], [1.339, 0.633, 17.709], [5.064, 6.569, 11.289], [4.918, 10.408, 13.267], [10.405, 7.438, 23.473], [3.407, 5.999, 21.95], [5.281, 0.026, 17.863], [1.683, 4.719, 19.248], [4.25, 2.345, 16.803], [10.462, 0.648, 19.926], [6.906, 6.002, 21.948], [4.551, 1.865, 18.595], [10.411, 2.186, 23.467], [2.272, 8.666, 17.96], [8.657, 8.59, 23.045], [6.031, 3.269, 18.915], [8.662, 4.594, 21.468], [1.661, 1.87, 21.648], [1.652, 9.842, 21.46], [8.34, 4.871, 18.069], [6.909, 9.882, 23.416], [4.184, 7.838, 15.722], [5.162, 9.843, 21.461], [10.412, 4.628, 23.425], [1.548, 9.96, 19.336], [3.407, 2.182, 23.474], [8.637, 7.327, 16.945], [4.782, 5.32, 17.361], [5.152, 4.592, 21.468], [5.156, 3.335, 23.049], [8.715, 1.745, 18.269], [6.907, 4.629, 23.418], [3.533, 7.075, 17.377], [10.532, 3.916, 14.587], [8.718, 6.94, 18.88], [3.37, 5.869, 19.864], [8.655, 7.119, 21.656], [10.409, 0.751, 21.941], [6.907, 2.189, 23.47], [1.657, 8.586, 23.045], [6.907, 0.753, 21.942], [3.409, 7.436, 23.476], [10.406, 9.88, 23.416], [8.658, 1.87, 21.654], [7.458, 8.671, 19.003], [3.396, 0.399, 19.786], [1.66, 3.335, 23.046], [1.657, 4.591, 21.465], [3.702, 8.859, 14.117], [3.147, 3.357, 18.992], [1.322, 3.089, 15.976], [6.645, 8.455, 15.61], [9.211, 2.84, 15.506], [2.098, 5.569, 17.509], [3.852, 4.172, 14.922], [6.542, 3.549, 16.238], [10.102, 0.159, 15.868], [3.132, 3.996, 16.731], [5.175, 9.012, 11.816], [8.207, 0.345, 11.14], [9.92, 5.55, 15.532], [9.998, 5.135, 13.035], [9.328, 9.944, 14.139], [3.318, 1.747, 14.579]]}, "run_times": ["melt and quench of 2 cells with the learned potential PET-MAD, 64 runs (160 atoms): 1,977 to 6,755 s each on 4 vCPUs (AMD EPYC, Intel Xeon).", "r²SCAN relaxation, 128 runs (160 atoms): 87 to 1,146 s each on 16 vCPUs (AMD EPYC, Intel Xeon).", "HSE06 single point, 4 runs (160 atoms): 406 to 487 s each on 16 vCPUs (AMD EPYC)."]}